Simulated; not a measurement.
{"formula": "V2CAs", "space_group": "P6_3/mmc", "property": "relaxed structure and ground state", "method": {"name": "r²SCAN+rVV10", "program": "dft", "in_general": "The crystal is relaxed with density functional theory in a plane-wave PAW code, using r²SCAN+rVV10, with spin. That is r²SCAN, a meta-GGA functional, with the nonlocal rVV10 term for dispersion forces. DFT starts from a learned potential's guess (PET-MAD or PET-OMat) where that lies near the starting structure, and from the starting structure too where the guess goes far. A few collinear magnetic orders are tried wherever a moment survives, and the relaxation keeps the starting symmetry unless such an order lowers it. All this is at 0 K, for perfectly ordered crystals, without zero-point energy, spin–orbit coupling or a Hubbard U."}, "values": {"volume_Å3_per_atom": 11.7, "density_g_per_cm3": 6.7, "formation_energy_eV_per_atom": -0.649, "cohesive_energy_eV_per_atom": 5.81, "band_gap_eV": 0.0, "magnetic_order": "none"}, "structure": {"cell": {"a": 3.103, "c": 11.221}, "sites": [["V", "4f", "1/3", "2/3", 0.5917], ["C", "2a", 0, 0, 0], ["As", "2c", "1/3", "2/3", 0.25]], "relaxed_in": "r²SCAN+rVV10", "starting_structure": "a calculated one from the Materials Project", "before_relaxation": {"space_group": "P6_3/mmc", "cell": {"a": 3.114, "c": 11.252}, "sites": [["V", "4f", "1/3", "2/3", 0.5919], ["C", "2a", 0, 0, 0], ["As", "2c", "1/3", "2/3", 0.25]]}}, "notes_on_the_results": {"notes": ["Relaxed V₂CAs: space group P6_3/mmc, 8 atoms in the primitive cell, 11.70 Å³ per atom, 6.70 g/cm³", "Neighbours: V has 3 C at 2.07 Å, 3 As at 2.52 Å and 9 V (3 at 2.73 and 6 at 3.10 Å) [VC₃As₃ octahedron, angles 76 to 97°]. C has 6 V at 2.07 Å. As has 6 V at 2.52 Å.", "Formation energy: −0.649 eV per atom, from bcc V (space group Im-3m), graphite (space group P6_3/mmc) and grey As (space group R-3m).", "Magnetism: no moments. No lower state came from starting with parallel or opposed spins.", "Band gap (r²SCAN+rVV10): none, so it is a metal. The density of states at the Fermi level, averaged over about 0.1 eV, is 0.58 per eV per atom."]}, "run_times": {"this_calculation": ["r²SCAN+rVV10 single point, 10 runs (8 atoms): from 5 s (484 k-points, light settings) to 14 s (484 k-points, spin-polarised, light settings) on 4 vCPUs (AMD EPYC), summing to 91 s.", "r²SCAN+rVV10 single point, 2 runs (16 atoms, 288 k-points, spin-polarised, light settings): 7 to 10 s each on 16 vCPUs (AMD EPYC).", "r²SCAN+rVV10 relaxation (8 atoms, 576 k-points, 6 steps): 5 s on 16 vCPUs (AMD EPYC).", "r²SCAN+rVV10 single point with band energies (8 atoms, 676 k-points, bands at 204 k-points): 5 s on 16 vCPUs (AMD EPYC).", "Together these used 13 vCPU-minutes."]}}